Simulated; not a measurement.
{"formula": "C20H14F2N2", "space_group": "P2_1/c", "property": "electric field gradients and quadrupole couplings", "method": {"name": "r²SCAN+rVV10", "program": "dft", "known_error": "In our tests on 74 crystals, 83 quadrupole couplings of various elements lay typically 10% from the measured ones, and within 25% four times in five, though small ones can be far off."}, "notes": ["The gradients are for atoms at rest. Vzz is the tensor's principal value of largest size. A coupling is the size of eQVzz/h, for the isotope's tabulated quadrupole moment Q (Stone, IAEA, INDC(NDS)-0833, 2021). A site's number counts its element's sites in the structure's order.", "Our tests had no ²H, and no ¹⁴N in a molecule. Where water or a CH₃, NH₃ or NH₄ group turns, a measured coupling is an average, and can be far smaller."], "caution": "Some of these results are doubtful; see the notes after them.", "values": {"sites": {"C1": {"Vzz_1e21_V_per_m2": 2.89, "asymmetry": 0.21}, "C2": {"Vzz_1e21_V_per_m2": -2.44, "asymmetry": 0.71}, "C3": {"Vzz_1e21_V_per_m2": 2.75, "asymmetry": 0.09}, "C4": {"Vzz_1e21_V_per_m2": 3.29, "asymmetry": 0.1}, "C5": {"Vzz_1e21_V_per_m2": 3.24, "asymmetry": 0.21}, "C6": {"Vzz_1e21_V_per_m2": 1.92, "asymmetry": 0.32}, "C7": {"Vzz_1e21_V_per_m2": 2.96, "asymmetry": 0.1}, "C8": {"Vzz_1e21_V_per_m2": -4.51, "asymmetry": 0.83}, "C9": {"Vzz_1e21_V_per_m2": 3.15, "asymmetry": 0.13}, "C10": {"Vzz_1e21_V_per_m2": 2.17, "asymmetry": 0.29}, "H1": {"Vzz_1e21_V_per_m2": 2.9, "asymmetry": 0.04, "isotope": "2H", "quadrupole_coupling_size_MHz": 0.2, "highest_NQR_line_MHz": 0.153}, "H2": {"Vzz_1e21_V_per_m2": 2.68, "asymmetry": 0.07, "isotope": "2H", "quadrupole_coupling_size_MHz": 0.185, "highest_NQR_line_MHz": 0.142}, "H3": {"Vzz_1e21_V_per_m2": 2.9, "asymmetry": 0.07, "isotope": "2H", "quadrupole_coupling_size_MHz": 0.2, "highest_NQR_line_MHz": 0.154}, "H4": {"Vzz_1e21_V_per_m2": 2.84, "asymmetry": 0.04, "isotope": "2H", "quadrupole_coupling_size_MHz": 0.196, "highest_NQR_line_MHz": 0.149}, "H5": {"Vzz_1e21_V_per_m2": 2.74, "asymmetry": 0.07, "isotope": "2H", "quadrupole_coupling_size_MHz": 0.19, "highest_NQR_line_MHz": 0.145}, "H6": {"Vzz_1e21_V_per_m2": 2.91, "asymmetry": 0.06, "isotope": "2H", "quadrupole_coupling_size_MHz": 0.201, "highest_NQR_line_MHz": 0.154}, "H7": {"Vzz_1e21_V_per_m2": 2.9, "asymmetry": 0.07, "isotope": "2H", "quadrupole_coupling_size_MHz": 0.2, "highest_NQR_line_MHz": 0.154}, "N": {"Vzz_1e21_V_per_m2": -9.43, "asymmetry": 0.21, "Vzz_axis": "at 54° to its shortest bond (to C)", "isotope": "14N", "quadrupole_coupling_size_MHz": 4.66, "highest_NQR_line_MHz": 3.74}, "F": {"Vzz_1e21_V_per_m2": 27.1, "asymmetry": 0.18}}}, "structure": {"cell": {"a": 6.77, "b": 11.193, "c": 10.049, "beta": 104.78}, "sites": [["C", "4e", 0.0545, 0.1065, 0.4496], ["C", "4e", 0.0672, 0.5252, 0.142], ["C", "4e", 0.1221, 0.0821, 0.5885], ["C", "4e", 0.1949, 0.0189, 0.874], ["C", "4e", 0.23, 0.6291, 0.5654], ["C", "4e", 0.257, 0.5138, 0.5184], ["C", "4e", 0.2823, 0.6558, 0.7047], ["C", "4e", 0.3412, 0.0715, 0.1181], ["C", "4e", 0.3643, 0.5672, 0.8006], ["C", "4e", 0.3951, 0.0476, 0.2575], ["H", "4e", 0.0982, 0.1887, 0.4077], ["H", "4e", 0.2082, 0.1136, 0.851], ["H", "4e", 0.22, 0.1462, 0.6547], ["H", "4e", 0.1635, 0.6962, 0.4893], ["H", "4e", 0.2562, 0.7447, 0.7397], ["H", "4e", 0.4035, 0.5876, 0.9096], ["H", "4e", 0.4601, 0.1182, 0.3291], ["N", "4e", 0.1247, 0.5588, 0.2801], ["F", "4e", 0.3739, 0.1829, 0.0764]], "relaxed_in": "r²SCAN+rVV10", "starting_structure": "a measured one from the Crystallography Open Database"}, "ground_state": {"method": "r²SCAN+rVV10", "program": "dft", "energy_above_hull_meV_per_atom": 282, "magnetic_order": "none"}, "notes_on_the_results": {"notes": ["By Löwdin's projections, N's p orbital along the axis of Vzz holds 1.61 electrons, and the two across it 1.15 each on average. These counts move charge from anions to cations, so they compare only between sites with like neighbours, and to about 0.03 electron. In our tests such counts followed large changes of a gradient, but not always those of about 10%.", "Where the asymmetry is near 1, Vzz's sign and axis say little.", "The remaining notes are on the crystal's structure and ground state.", "Its volume ends 6% smaller than in the measured structure from which it began. The calculation leaves out thermal and zero-point expansion.", "In our tests on crystals of molecules, so narrow a gap in r²SCAN+rVV10 was typically 25 to 40% narrower than HSE06's, which may itself be too narrow."]}, "run_times": {"this_property": ["r²SCAN+rVV10 single point with electric field gradients (76 atoms, 60 k-points): 17 s on 16 vCPUs (AMD EPYC).", "r²SCAN+rVV10 single point (76 atoms, 60 k-points): 26 s on 16 vCPUs (AMD EPYC).", "Together these used 11 vCPU-minutes."]}}